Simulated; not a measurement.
{"formula": "RbMgF3", "space_group": "Pm-3m", "property": "electric field gradients and quadrupole couplings", "method": {"name": "r²SCAN", "program": "dft", "known_error": "In our tests on 74 crystals, 83 quadrupole couplings of various elements lay typically 10% from the measured ones, and within 25% four times in five, though small ones can be far off."}, "notes": ["The gradients are for atoms at rest. Vzz is the tensor's principal value of largest size.", "The remaining notes are on the crystal's structure and ground state.", "The gap of a halide in r²SCAN is typically 25 to 35% too narrow, by our tests."], "structure": {"cell": {"a": 4.06}, "sites": [["Rb", "1a", 0, 0, 0], ["Mg", "1b", 0.5, 0.5, 0.5], ["F", "3c", 0, 0.5, 0.5]], "relaxed_in": "r²SCAN", "starting_structure": "a calculated one from the Materials Project"}, "values": {"sites": {"Rb": {"Vzz_1e21_V_per_m2": 0.0}, "Mg": {"Vzz_1e21_V_per_m2": 0.0}, "F": {"Vzz_1e21_V_per_m2": 5.51, "asymmetry": 0.0, "Vzz_axis": "along ⟨100⟩ (towards a neighbouring Mg)"}}}, "ground_state": {"method": "r²SCAN", "program": "dft", "energy_above_hull_meV_per_atom": 0, "magnetic_order": "none"}, "notes_on_the_results": {"notes": ["Among the atoms of F, Vzz lies along 3 different directions.", "By Löwdin's projections, F's p orbital along the axis of Vzz holds 1.92 electrons, and the two across it 1.97 each on average. These counts move charge from anions to cations, so they compare only between sites with like neighbours, and to about 0.03 electron. In our tests an imbalance of under 0.2 electron followed the gradient poorly."]}, "run_times": {"this_property": ["r²SCAN single point with electric field gradients (5 atoms, 9×9×9 k-mesh): 3 s on 4 vCPUs (AMD EPYC).", "r²SCAN single point (5 atoms, 9×9×9 k-mesh): 2 s on 4 vCPUs (AMD EPYC).", "Together these used 20 vCPU-seconds."]}}